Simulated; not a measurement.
{"formula": "Rb2Hg2PdCl8", "space_group": "C2/m", "property": "band gap", "method": {"name": "HSE06, without phonons or spin–orbit coupling, but for the values that name the coupling", "program": "dft", "known_error": "We have no test on such crystals, and in our tests on nine compounds of Pd, Pt or Ir without moments, none an oxide, fluoride or chloride, HSE06 missed the measured gap by 0.3 eV on average, either way."}, "notes": ["If this gap lies between the filled and the empty d levels of Pd, excitations within that shell can absorb light far below it.", "HSE06's band edges were sought on its k-mesh, at points where the ground state's bands lie at or near their edges, and where its own levels pointed to a narrower gap. So a place that symmetry doesn't fix is usually taken from those bands, and is only rough.", "The change that spin–orbit coupling makes to the gap is from HSE06 made self-consistent with it.", "Coordinates of k are in the reciprocal axes of the conventional cell."], "values": {"band_gap_eV": 3.29, "gap_type": "indirect, but nearly direct", "valence_top_at": "zone-boundary point k = (0.5, 0.5, 0)", "conduction_bottom_at": "near k = (0.03, 0.48, 0.38)", "least_direct_gap_eV": 3.31, "least_direct_gap_at": "near k = (0.28, 0.49, −0.01)", "band_gap_with_spin_orbit_eV": 3.24, "least_direct_gap_with_spin_orbit_eV": 3.27}, "structure": {"cell": {"a": 11.426, "b": 6.698, "c": 9.665, "beta": 109.36}, "sites": [["Rb", "4i", 0.3969, 0, 0.172], ["Hg", "4i", 0.1335, 0, 0.4015], ["Pd", "2a", 0, 0, 0], ["Cl", "4i", 0.0844, 0, 0.6937], ["Cl", "4i", 0.3503, 0, 0.5051], ["Cl", "8j", 0.1341, 0.2412, 0.1361]], "relaxed_in": "r²SCAN+rVV10", "starting_structure": "a calculated one from the Materials Project"}, "ground_state": {"method": "r²SCAN+rVV10", "program": "dft", "energy_above_hull_meV_per_atom": 0, "band_gap_eV": 1.96, "band_gap_with_spin_orbit_eV": 1.89, "magnetic_order": "none"}, "run_times": {"this_property": ["HSE06 single point with band energies, 2 runs (13 atoms): 19 s (15 k-points, bands at 3 k-points) and 26 s (30 k-points, bands at 7 k-points) on 16 vCPUs (AMD EPYC).", "HSE06+SOC single point with band energies (13 atoms, 15 k-points, bands at 3 k-points): 2.0 min on 16 vCPUs (AMD EPYC).", "Together these used 45 vCPU-minutes."]}}